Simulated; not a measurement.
{"formula": "(C6H4S4)(C6O2I4)", "space_group": "P-1", "property": "magnetic ground state among collinear orders", "method": {"name": "r²SCAN+rVV10", "program": "dft", "known_error": "On insulators without a U in our tests, it told rightly whether a magnet has a net moment or is an antiferromagnet in 124 of 135, missed measured ordered moments by 0.4 μB on average, and gave an order to 9 of 22 that really have none. Its competing phases and elements may have used any of our builds. Put on one zero, their energies agreed within 0.13 meV per atom in nine of ten, but about one magnetic run in fifty ended in another state."}, "notes": ["The moments are spins alone, and a site's is that within a sphere whose radius is about 0.4 of its atom's shortest bond.", "A label such as C2 counts that element's sites, in the structure's order.", "The values leave out spin–orbit coupling."], "caution": "Some of these results are doubtful; see the notes after them.", "structure": {"cell": {"a": 6.862, "b": 7.511, "c": 9.739, "alpha": 110.7, "beta": 107.99, "gamma": 95.61}, "sites": [["C", "2i", 0.0365, 0.083, 0.1626], ["C", "2i", 0.0838, 0.5659, 0.0663], ["C", "2i", 0.1623, 0.0575, 0.9453], ["C", "2i", 0.1912, 0.1316, 0.1126], ["C", "2i", 0.3292, 0.7841, 0.3471], ["C", "2i", 0.4348, 0.8022, 0.2557], ["H", "2i", 0.3905, 0.8504, 0.4748], ["H", "2i", 0.4072, 0.1122, 0.7055], ["O", "2i", 0.2947, 0.114, 0.8979], ["S", "2i", 0.0812, 0.6322, 0.2545], ["S", "2i", 0.3104, 0.6711, 0.0549], ["I", "2i", 0.0661, 0.1944, 0.4003], ["I", "2i", 0.4874, 0.3111, 0.2652]], "relaxed_in": "r²SCAN+rVV10", "starting_structure": "a measured one from the Crystallography Open Database"}, "values": {"magnetic_order": "ferrimagnetic", "kind_of_order_is_decided_in_this_method": true, "net_moment_μB_per_formula_unit": 0.0, "site_moments_μB": {"C2": -0.04, "O": 0.09, "S1": -0.03, "S2": -0.04}, "list_of_orders": [{"order": "weak moments", "energy_meV_per_magnetic_atom": 0}, {"order": "no moments", "energy_meV_per_magnetic_atom": 23}]}, "ground_state": {"method": "r²SCAN+rVV10", "program": "dft", "energy_above_hull_meV_per_atom": 385}, "notes_on_the_results": {"notes": ["By their coarse meshes of k-points, the list's energies can be several meV off.", "Its volume ends 6% smaller than in the measured structure from which it began. The calculation leaves out thermal and zero-point expansion.", "The sites' moments are cancelled by an opposed spin that is spread over the other atoms and between them.", "This is the lowest state found from two collinear starts. The list's distances and energies, per O, are from rougher runs with fewer k-points, on the structure relaxed from parallel spins. With the two compared states relaxed and with the full k-points, the best other state whose large spins aren't parallel, which has no moments, lies 15.4 meV per O higher.", "In r²SCAN+rVV10, a gap as narrow as this crystal's is often half the real one, or less."]}}